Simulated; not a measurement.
{"fragment": "CH2NH2", "formula": "CH4N", "face": "η₂-CuAl(001)", "about": "Part of a network of reactions for the thermal atomic layer deposition of CuAl on itself. The slab was cut from the crystal at rev-vdW-DF2's lattice (a = 12.064, b = 4.085, c = 6.914 Å), and is 11.3 Å thick, with its lowest 70% of atoms held and Al and Cu outermost. That cell is monoclinic, with β = 124.9°. In rev-vdW-DF2 it had the lowest surface energy of 43 endings of 6 low-index faces that aren't polar, each in its smallest cell, at chemical potentials midway between those of the film's equilibria with its two neighbouring solids. In rev-vdW-DF2's tests of this slab with Cl, CO and an adatom, a finer k-mesh than the energies' moved an energy of adsorption by up to 0.02 eV (1.6%), a wider cell (where the site was the same) by 0.01 eV (1.1%), and more held layers by 0.05 eV (3.6%), where the percentages are of those energies' mean size. The film is taken to be this form of the crystal, though it may grow in another, or be amorphous.", "method": "Plane-wave PAW DFT. rev-vdW-DF2 made the structures and vibrations, from starts that learned potentials proposed, and r²SCAN+rVV10, optB88-vdW and RPBE are single points on those structures. optB88-vdW is close kin to rev-vdW-DF2, so their agreement shows little, and RPBE has no dispersion, so it binds large fragments too weakly. A star marks what is adsorbed. Each fragment is alone in its cell on a clean face, where a film that grows is crowded and rough. Energies are electronic, with no zero-point energy unless they say so. The slab is Al60Cu55, with its lowest 80 atoms held, in a cell of 1.23 nm² by 27.5 Å, with a dipole correction. Its k-mesh is 2×2 shifted for structures and 3×3 shifted for energies, which are extrapolated from a Gaussian smearing of 0.2 eV. Each energy had a search for lower electronic states. rev-vdW-DF2's also tested for a magnet, and the other methods have spin only where it found one. Free molecules and solids were relaxed in rev-vdW-DF2 too, in cells and meshes of their own, and each method has one cutoff for them and the slab. Atoms count as bonded within 1.22 times the sum of their covalent radii plus 0.1 Å, and hollows of different stacking aren't told apart. Wavenumbers are with the slab held still, so by the reduced mass the stretch of a bond to one of its atoms is too low, by up to about half where that atom is much the lighter.", "search": "The learned potential PET-MAD relaxed 40 starts, which were made by docking it at random sites. It then tried 16 changes to the lowest. Another learned potential relaxed 96 more starts. DFT relaxed 2 of the proposed structures.", "known_errors": ["Against 9 binding energies of H, O and small molecules on Ru, Rh and Ir, derived from measurements, the mean absolute error was 0.33 eV (29% of the mean size) in rev-vdW-DF2, 0.49 (43%) in r²SCAN+rVV10, 0.33 (29%) in optB88-vdW and 0.29 (25%) in RPBE. In rev-vdW-DF2, all of them were too strong. RPBE's error is mostly that of NH₃ and two alkanes, which it binds too weakly or not at all. In rev-vdW-DF2, 7 differences between them of over 0.2 eV (0.61 on average) were 25% off, and 100% had the right sign. So rev-vdW-DF2 missed our pass mark (0.2 eV and 25%, with differences under 50% off and 85% right in sign). Trends between faces are barely tested. No measured case had a halogen, a precursor or a large ligand, or was on Mo or a compound.", "A random 75 early fragments were searched again, about three times as hard and from another seed. In rev-vdW-DF2 that found a state over 0.1 eV lower (3% of a mean formation energy) in 6 of them, by at most 0.8 eV. The larger ones among them had had about 50 to 65 starts on PET-MAD, where later ones have 112."], "formation_energy_eV": {"reaction": "CH4(g) + NH3(g) → CH2NH2* + 1.5 H2(g)", "rev-vdW-DF2": -0.19, "r²SCAN+rVV10": -0.12, "optB88-vdW": -0.29, "RPBE": 0.53, "range": "0.82 eV, 290% of their mean size (0.17 eV without RPBE)", "signs": "differ, but only by RPBE's"}, "in_rev-vdW-DF2": {"bonded": "C to 1 Al; N to 1 Al", "bonds_to_the_slab_Å": {"C1–Al(s)": [2.05], "N4–Al(s)": [2.05]}, "own_bonds_Å": {"C1–H2": 1.1, "C1–H3": 1.1, "C1–N4": 1.51, "N4–H5": 1.03, "N4–H6": 1.03}, "bader_charge_e": -0.81, "bader_charges_e": {"C1": -0.32, "H2": -0.0, "H3": -0.01, "N4": -1.19, "H5": 0.36, "H6": 0.35}, "work_function_eV": {"clean": 4.09, "with_it": 3.66}, "largest_move_of_a_slab_atom_Å": 0.36, "structure_Å": "C1 0.00 0.00 1.96; H2 -0.28 -0.56 2.87; H3 -0.32 1.04 2.09; N4 1.51 0.02 1.85; H5 1.93 0.48 2.68; H6 1.84 -0.96 1.86; Al(s) -0.88 -0.75 0.27; Al(s) 2.27 0.76 0.10"}, "run_times": ["a search for a fragment's poses with the learned potential PET-MAD (121 atoms): 339 s on 16 vCPUs (Intel Xeon).", "relaxations with a learned potential, and not DFT (121 atoms): 10 s on one shared H100.", "rev-vdW-DF2 relaxation of a slab, 3 runs (115 to 121 atoms): 73 to 131 s each on 16 vCPUs (AMD EPYC, Intel Xeon).", "rev-vdW-DF2 single point on a slab, with a search for lower electronic states, 3 runs (115 to 121 atoms): 61 to 696 s each on 16 vCPUs (Intel Xeon).", "r²SCAN+rVV10 single point on a slab, with a search for lower electronic states, 2 runs (115 to 121 atoms): 171 to 309 s each on 16 vCPUs (AMD EPYC).", "optB88-vdW single point on a slab, with a search for lower electronic states, 2 runs (115 to 121 atoms): 106 to 266 s each on 16 vCPUs (Intel Xeon).", "RPBE single point on a slab, with a search for lower electronic states, 2 runs (115 to 121 atoms): 43 to 114 s each on 16 vCPUs (AMD EPYC, Intel Xeon).", "rev-vdW-DF2 force constants of an adsorbate by finite differences in the DFT code (121 atoms): 1,810 s on 16 vCPUs (Intel Xeon)."]}